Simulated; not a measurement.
{"formula": "Rb3LiTl2F9", "space_group": "P-3m1", "property": "orbital make-up of the electronic states", "method": {"name": "r²SCAN, with Löwdin's projections of the states", "program": "our DFT code", "known_error": "In our tests on 61 crystals, our DFT code and VASP agreed within 0.05 eV on a centre and 1 point on a share nine times in ten, but another choice of orbitals often changes a share by 10 to 60% of itself, and typically moves a centre by 0.1 eV, or by 0.3 for an early metal's d and 0.7 for a metal's p."}, "notes": ["Our DFT code projects the states on free atoms' orbitals, made orthogonal by Löwdin's method, and our own script averages over energy, so counts and shares are approximate.", "A shell's centre is the mean energy of the middle 80% of its filled states, over all its element's atoms, and its marks are the means around their 10% and 90% points. Its count includes its share of the bonds, so a formally empty shell has one too.", "What a shell has below the lowest energy that is counted, as in the 2s bands of N, O and F, is left out, so its count can be short.", "Energies are from the Fermi level, and states are counted down to −12 eV, or −17 for Rb 4p and Tl 6s. A shell may have gaps between its marks, so its centre is a mean and needn't be a level. Weight in a distant band can pull a mark far out, and the centre too.", "Densities of states are of both spins, and are converged to about 5%, except beside narrow peaks and in dips. Those at the Fermi level are averaged over about 0.1 eV, so beside a steep edge they take in its tail.", "The empty d shell of Rb isn't projected on, though those of Ca, Sr and Ba are. So the other atoms' figures take in part of that weight, and can read up to about a fifth higher than they would beside one of those three.", "The rest of the states lies in shells that aren't named, such as most elements' outer s, or in no orbital, as between the atoms. Most metals' empty p shells aren't projected on, so their neighbours' counts and shares take in part of that weight.", "These states are calculated without spin–orbit coupling, which would split Rb 4p and Tl 6p."], "caution": "The crystal's structure or ground state is in some doubt; see the notes after the results.", "values": {"filled_shells": {"Rb 4p": {"electrons_per_atom": 6.0, "centre_eV": -10.7, "lower_mark_eV": -10.8, "upper_mark_eV": -10.6}, "Tl 6s": {"electrons_per_atom": 0.9, "centre_eV": -6.06, "lower_mark_eV": -8.5, "upper_mark_eV": -0.3}, "Tl 6p": {"electrons_per_atom": 0.6, "centre_eV": -5.89, "lower_mark_eV": -9.6, "upper_mark_eV": -4.3}, "F 2p": {"electrons_per_atom": 5.7, "centre_eV": -4.71, "lower_mark_eV": -6.5, "upper_mark_eV": -3.9}}, "states_at_the_fermi_level_per_eV_per_atom": 0.11, "mean_states_per_eV_per_atom_in_ranges_from_the_fermi_level": {"−1.5 to 0 eV": 0.044, "−0.3 to 0 eV": 0.09, "0 to 0.3 eV": 0.14, "0 to 1.5 eV": 0.13}, "shares_at_the_fermi_level_percent": {"Tl 6s": 52, "F 2p": 34, "Tl 6p": 2, "the rest": 11}, "states_at_the_fermi_level_per_eV_per_atom_of_its_element": {"Tl 6s": 0.41, "Tl 6p": 0.017, "F 2p": 0.06}}, "structure": {"cell": {"a": 6.159, "c": 7.661}, "sites": [["Rb", "1a", 0, 0, 0], ["Rb", "2d", "1/3", "2/3", 0.3461], ["Li", "1b", 0, 0, 0.5], ["Tl", "2d", "1/3", "2/3", 0.8139], ["F", "3e", 0.5, 0, 0], ["F", "6i", 0.159, 0.841, 0.6581]], "relaxed_in": "r²SCAN", "starting_structure": "a calculated one from the Alexandria database"}, "ground_state": {"method": "r²SCAN", "program": "our DFT code", "energy_above_hull_meV_per_atom": 68, "magnetic_order": "none"}, "notes_on_the_results": {"notes": ["Within 1.5 eV of the Fermi level the density of states, per eV and atom and averaged over about 0.1 eV, is highest (0.26) at +1.00 eV. It stays above half of that from +0.83 to +1.33 eV. Unaveraged, it is under 0.002, as in a gap or a very light band, from about −3.63 to −1.13 eV.", "The remaining notes are on the crystal's structure and ground state.", "The ground state's Fermi level lies about 1.1 eV above a gap of about 2.5 eV, with 1 electron between them for every 15 atoms.", "In our runs, under 1% of the halogen-rich crystals that began from a measured structure were metals without moments. So the real crystal may distort, split its valences or take moments, and have a gap, though HSE06 seldom opened one in such a metal's own structure."]}, "run_times": {"this_property": ["Our DFT code, r²SCAN single point with density of states (15 atoms, 245 k-points, 1,296-point k-mesh for the density of states): 21 s on 16 vCPUs (Intel Xeon)."]}}